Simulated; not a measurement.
{"formula": "Ti6ZnAl", "space_group": "P4/mmm", "property": "relaxed structure and formation energy", "method": {"name": "r²SCAN", "program": "dft", "known_error": "On alloys and other crystals with few anions or none in our tests, it missed measured formation enthalpies by 0.05 eV per atom and volumes by 1.5% on average. Its competing phases and elements may have used any of our builds. Put on one zero, their energies agreed within 0.13 meV per atom in nine of ten, but about one magnetic run in fifty ended in another state."}, "notes": ["A learned potential took the relaxation's first steps, and DFT finished it. No distortion of lower symmetry was looked for, except any that an order of spins or orbitals brings, so the crystal may be unstable against one.", "The hull is built from a list of measured and predicted phases of these elements, in the same method. Most of those were relaxed by a learned potential and then loosely by DFT, which in a few left the potential's cell as it was.", "In our tests the cohesive energies of 22 transition metals missed by 0.4 eV per atom on average, and a compound carries its elements' errors in proportion.", "The states at the Fermi level are averaged over about 0.1 eV.", "A label such as Ti1 counts that element's sites, in the structure's order.", "The formation energy is relative to ω-Ti (lower in r²SCAN than its usual form), hcp Zn and fcc Al.", "Our list of phases has no other structure of this formula, so none was compared.", "r²SCAN can give a metal moments that are too large, or that the real one lacks, and can choose the wrong order."], "values": {"formation_energy_eV_per_atom": -0.196, "energy_above_hull_meV_per_atom": 20, "cohesive_energy_eV_per_atom": 4.34, "band_gap_eV": 0.0, "states_at_fermi_level_per_eV_per_atom": 0.87, "unenhanced_sommerfeld_coefficient_mJ_per_K2_per_mol_of_atoms": 2.06, "density_g_per_cm3": 4.81, "volume_Å3_per_atom": 16.37, "magnetic_order": "antiferromagnetic", "kind_of_order_is_decided_in_this_method": true, "net_moment_μB_per_formula_unit": 0.0, "dimensions_of_bonding": 3, "is_polar": false, "nearest_neighbours_Å": {"Ti–Ti": 2.84, "Ti–Zn": 2.84, "Ti–Al": 2.85}, "neighbours": {"Ti1": "8 Ti at 2.84 Å and 4 Zn at 2.86 Å [cuboctahedron]", "Ti2": "8 Ti at 2.85 Å and 4 Al at 2.86 Å [cuboctahedron]", "Ti3": "8 Ti (2 at 2.84, 2 at 2.85 and 4 at 2.86 Å), 2 Zn at 2.84 Å and 2 Al at 2.85 Å [cuboctahedron]", "Zn": "12 Ti (8 at 2.84 and 4 at 2.86 Å) [cuboctahedron]", "Al": "12 Ti (8 at 2.85 and 4 at 2.86 Å) [cuboctahedron]"}, "lowest_mixture_of_other_formulas": [{"formula": "Ti3Al", "space_group": "P6_3/mmc", "share_of_atoms": 0.5, "formation_energy_eV_per_atom": -0.296, "structure_is_from": "the Materials Project"}, {"formula": "Ti2Zn", "space_group": "I4/mmm", "share_of_atoms": 0.375, "formation_energy_eV_per_atom": -0.18, "structure_is_from": "the Materials Project"}, {"formula": "Ti", "share_of_atoms": 0.125}], "energy_above_that_mixture_meV_per_atom": 20}, "structure": {"cell": {"a": 4.041, "c": 8.023}, "sites": [["Ti", "1a", 0, 0, 0], ["Ti", "1b", 0, 0, 0.5], ["Ti", "4i", 0, 0.5, 0.2491], ["Zn", "1c", 0.5, 0.5, 0], ["Al", "1d", 0.5, 0.5, 0.5]], "relaxed_in": "r²SCAN", "before_relaxation": {"source": "a calculated one from the Alexandria database", "space_group": "P4/mmm", "cell": {"a": 4.032, "c": 8.054}, "sites": [["Ti", "1a", 0, 0, 0], ["Ti", "1b", 0, 0, 0.5], ["Ti", "4i", 0, 0.5, 0.2496], ["Zn", "1c", 0.5, 0.5, 0], ["Al", "1d", 0.5, 0.5, 0.5]]}}, "run_times": {"relaxation_and_ground_state": ["The learned potential PET-MAD, first guess at the structure, which DFT may not use (8 atoms): 21 s on 4 vCPUs (Intel Xeon).", "r²SCAN single point, 14 runs: from 6 s (8 atoms, 216 k-points, light settings) to 42 s (8 atoms, 648 k-points, spin-polarised) on 4 vCPUs, summing to 4.6 min.", "r²SCAN relaxation, 5 runs (8 atoms, 294 k-points, spin-polarised): from 12 s to 17 s (both of those: 5 steps) on 16 vCPUs (AMD EPYC), summing to 69 s.", "r²SCAN single point with band energies (8 atoms, 648 k-points, bands at 160 k-points, spin-polarised): 19 s on 16 vCPUs (AMD EPYC).", "Together these used 43 vCPU-minutes."]}}